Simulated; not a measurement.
{"formula": "Zn4B6O12Te", "space_group": "I-43m", "property": "relaxed structure and formation energy", "method": {"name": "r²SCAN", "program": "dft", "known_error": "On oxides and halides in our tests, it missed measured formation enthalpies by 0.07 eV per atom and volumes by 1% on average. Its competing phases and elements may have used one too. Put on one zero, their energies agreed within 0.13 meV per atom in nine of ten, but about one magnetic run in fifty ended in another state."}, "notes": ["A learned potential took the relaxation's first steps, and DFT finished it. No distortion of lower symmetry was looked for, except any that an order of spins or orbitals brings, so the crystal may be unstable against one.", "The values with spin–orbit coupling rest on a further run, with no atom moved. All the others leave it out.", "The hull is built from a list of measured and predicted phases of these elements, in the same method. Most of those were relaxed by a learned potential and then loosely by DFT, which in a few left the potential's cell as it was.", "Our list of phases has no other structure of this formula, so none was compared.", "The gap in r²SCAN is typically 20 to 30% too narrow, by our tests.", "With spin–orbit coupling a gap in r²SCAN is usually too narrow, so it needn't be nearer the real one than the gap without."], "values": {"formation_energy_eV_per_atom": -2.198, "energy_above_hull_meV_per_atom": 1, "cohesive_energy_eV_per_atom": 5.65, "band_gap_eV": 5.12, "gap_is_direct": true, "least_direct_gap_eV": 5.12, "density_g_per_cm3": 4.61, "volume_Å3_per_atom": 10.12, "magnetic_order": "none", "formation_energy_with_spin_orbit_eV_per_atom": -2.197, "band_gap_with_spin_orbit_eV": 5.0, "least_direct_gap_with_spin_orbit_eV": 5.0, "dimensions_of_bonding": 3, "is_polar": false, "nearest_neighbours_Å": {"B–O": 1.48, "Zn–O": 1.96, "Zn–Te": 2.51}, "neighbours": {"Zn": "3 O at 1.96 Å and 1 Te at 2.51 Å [ZnO₃Te tetrahedron]", "B": "4 O at 1.48 Å", "O": "2 B at 1.48 Å (135° apart) and 1 Zn at 1.96 Å", "Te": "4 Zn at 2.51 Å"}, "lowest_mixture_of_other_formulas": [{"formula": "Zn4B6O13", "space_group": "I-43m", "share_of_atoms": 0.6, "formation_energy_eV_per_atom": -2.308, "structure_is_from": "the Materials Project"}, {"formula": "ZnB4O7", "space_group": "Pbca", "share_of_atoms": 0.313, "formation_energy_eV_per_atom": -2.442, "structure_is_from": "the Materials Project"}, {"formula": "ZnTe", "space_group": "F-43m", "share_of_atoms": 0.087, "formation_energy_eV_per_atom": -0.568, "structure_is_from": "the Materials Project"}], "energy_above_that_mixture_meV_per_atom": 1}, "structure": {"cell": {"a": 7.751}, "sites": [["Zn", "8c", 0.1872, 0.1872, 0.1872], ["B", "12d", 0.25, 0.5, 0], ["O", "24g", 0.145, 0.145, 0.4334], ["Te", "2a", 0, 0, 0]], "relaxed_in": "r²SCAN", "before_relaxation": {"source": "a guess, made by putting other elements into another crystal's structure, and relaxing or resizing it with learned potentials", "space_group": "I-43m", "cell": {"a": 7.748}, "sites": [["Zn", "8c", 0.1875, 0.1875, 0.1875], ["B", "12d", 0.25, 0.5, 0], ["O", "24g", 0.145, 0.145, 0.4335], ["Te", "2a", 0, 0, 0]]}}, "notes_on_the_results": {"notes": ["Through its 3 O and 1 Te, Zn shares corners with 3 Zn (Zn–Te–Zn 109°) and 6 B. Through its 4 O, B shares corners with 4 Zn and 4 B (B–O–B 135°).", "The formation energy is relative to hcp Zn, α-rhombohedral B, O₂ molecules and trigonal Te.", "The relaxed crystal is itself among the listed phases, one built by analogy with a form of Zn₄B₆O₁₂Se.", "No moments survive from a start with parallel spins.", "The band gap is direct, at Γ."]}, "run_times": {"relaxation_and_ground_state": ["The learned potential PET-MAD, first guess at the structure, which DFT may not use (23 atoms): 14 s on 4 vCPUs (AMD EPYC).", "r²SCAN single point, 3 runs (23 atoms): from 8 s (3×3×3 k-mesh) to 14 s (4×4×4 k-mesh, spin-polarised) on 4 vCPUs (AMD EPYC), summing to 35 s.", "r²SCAN relaxation (23 atoms, 4×4×4 k-mesh, 4 steps): 10 s on 4 vCPUs (AMD EPYC).", "r²SCAN single point with band energies, 2 runs (23 atoms, 4×4×4 k-mesh): 10 s (bands at 2 k-points) and 17 s (bands at 19 k-points) on 4 vCPUs (AMD EPYC).", "r²SCAN+SOC single point with band energies, 2 runs (23 atoms, 3×3×3 k-mesh): 11 s (with a search for the band edges over many further k-points) and 13 s (bands at 8 k-points) on 16 vCPUs (AMD EPYC).", "Together these used 12 vCPU-minutes."]}}